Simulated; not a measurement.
{"formula": "ZrNBr", "space_group": "R-3m", "property": "band gap", "method": {"name": "HSE06, without phonons or spin–orbit coupling, but for the values that name the coupling", "program": "dft", "known_error": "In our tests on 150 semiconductors to which it gave 1 to 4 eV, HSE06 missed the measured gap by 0.3 eV on average, and was up to about 1 eV too narrow in ionic ones."}, "notes": ["HSE06's band edges were sought on its k-mesh, at points where the ground state's bands lie at or near their edges, and where its own levels pointed to a narrower gap. So a place that symmetry doesn't fix is usually taken from those bands, and is only rough.", "Coordinates of k are in the reciprocal axes of the conventional cell."], "values": {"band_gap_eV": 2.36, "gap_type": "indirect", "valence_top_at": "Γ", "conduction_bottom_at": "near k = (0.33, 0.33, 0.5)", "least_direct_gap_eV": 3.06, "least_direct_gap_at": "near k = (0.33, 0.33, 0.5)", "band_gap_with_spin_orbit_eV": 2.34}, "structure": {"cell": {"a": 3.641, "c": 29.342}, "sites": [["Zr", "6c", 0, 0, 0.1224], ["N", "6c", 0, 0, 0.1961], ["Br", "6c", 0, 0, 0.3884]], "relaxed_in": "r²SCAN+rVV10", "starting_structure": "a calculated one from the Materials Project"}, "ground_state": {"method": "r²SCAN+rVV10", "program": "dft", "energy_above_hull_meV_per_atom": 0, "band_gap_eV": 1.73, "magnetic_order": "none"}, "notes_on_the_results": {"notes": ["The gap with spin–orbit coupling is HSE06's, less the 0.02 eV that the coupling takes from the gap in r²SCAN on this structure."]}, "run_times": {"this_property": ["HSE06 single point with band energies (6 atoms, 100 k-points, bands at 2 k-points): 12 s on 16 vCPUs (AMD EPYC).", "r²SCAN single point, 2 runs (6 atoms): 6 s (100 k-points) and 9 s (432 k-points) on 4 vCPUs (AMD EPYC).", "r²SCAN single point with band energies, 2 runs (6 atoms, 100 k-points): 7 s (bands at 33 k-points) and 8 s (bands at 81 k-points) on 4 vCPUs (AMD EPYC).", "r²SCAN+SOC single point with band energies (6 atoms, 100 k-points, with a search for the band edges over many further k-points): 9 s on 16 vCPUs (AMD EPYC).", "Together these used 7.6 vCPU-minutes.", "Of these, the runs added for a study of the band edges with spin–orbit coupling (methods run: r²SCAN, r²SCAN+SOC) used 4.4 vCPU-minutes.", "A calculation may also rest on runs that weren't added for it."]}}